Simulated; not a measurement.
{"formula": "Cu2CdGeTe3Se", "space_group": "Cm", "property": "Seebeck coefficient against doping and temperature", "of": {"carriers": "holes"}, "method": {"name": "Boltzmann equation at a constant relaxation time, on HSE06's bands with spin–orbit coupling, as our own script fitted them to its levels and r²SCAN's", "program": "The DFT code and BoltzTraP2 26.3.1", "known_error": "In our tests on five undoped semimetals at 300 K, it had the wrong sign in two, and missed the measured coefficients by 8 to 79 μV/K, while it gave another, Fe₂VAl, a false gap of about 1 eV. In later tests with the DFT code on ScAs and WSi₂, whose bands overlap by over 1 eV, it had the right signs, and missed their small coefficients by up to 7 μV/K. In our tests on 16 doped crystals with gaps under 1 eV in r²SCAN, it missed 66 measured coefficients by 20 μV/K in the median, and nine in ten by under 70."}, "notes": ["BoltzTraP2 interpolated the bands from 416 k-points that symmetry leaves distinct, and misses further points near the edges by about 2 meV.", "The undoped values hang on the gap, and the coefficient above all on the assumption that electrons and holes have the same relaxation time. At 300 K they hold only for a perfect crystal, since a real one's defects can outnumber so few carriers.", "Each mass is that of one parabolic band with as many holes and the same conductivity or Seebeck coefficient. Those are of the holes alone, and count the undoped crystal's own among them.", "The values without an axis are for grains of all orientations side by side. In so low a symmetry the axes are the conductivity's principal ones, which are found anew at each doping and temperature.", "While one sign of carrier conducts, the coefficient depends on how the relaxation time changes with energy, and not on its length. The second set of values has scattering in proportion to the density of states, which in doped crystals missed measurements by more, nearly always falling short, and sometimes had the wrong sign.", "Doping only moves the Fermi level in the static crystal's bands, which is crude at 10²¹ per cm³. Phonon drag and polarons are left out, and whether the crystal can be so doped or so heated isn't calculated.", "The remaining notes are on the crystal's structure and ground state.", "r²SCAN+rVV10 puts Cu's and Ag's filled d levels too high, so such a compound's gap is typically 0.6 to 1.1 eV too narrow, and can close.", "With spin–orbit coupling a gap in r²SCAN+rVV10 is usually too narrow, so it needn't be nearer the real one than the gap without."], "caution": "Some of these results are doubtful; see the notes after them.", "structure": {"cell": {"a": 8.552, "b": 8.569, "c": 7.204, "beta": 125.82}, "sites": [["Cu", "4b", 0, 0.2371, 0], ["Cd", "2a", 0.4844, 0, 0.4763], ["Ge", "2a", 0.0068, 0, 0.4819], ["Te", "2a", 0.628, 0, 0.2081], ["Te", "4b", 0.1345, 0.2369, 0.7635], ["Se", "2a", 0.0988, 0, 0.2198]], "relaxed_in": "r²SCAN+rVV10", "starting_structure": "a calculated one from the Open Quantum Materials Database"}, "values": {"net_doping_per_cm3": [1e+18, 1e+19, 1e+20, 1e+21], "seebeck_coefficient_microvolt_per_K": {"300 K": [398, 214, 89, 31], "600 K": [494, 328, 164, 64], "900 K": [43, 371, 222, 95]}, "seebeck_coefficient_with_scattering_by_density_of_states_microvolt_per_K": {"300 K": [314, 137, 37, 3], "600 K": [359, 236, 88, 10], "900 K": [-197, 225, 133, 22]}, "seebeck_coefficient_by_axis_microvolt_per_K": {"best conducting": {"300 K": [383, 198, 79, 30], "600 K": [483, 310, 152, 63], "900 K": [72, 362, 210, 94]}, "second": {"300 K": [425, 239, 99, 32], "600 K": [505, 348, 174, 65], "900 K": [38, 377, 230, 94]}, "third": {"300 K": [411, 228, 97, 32], "600 K": [504, 343, 174, 66], "900 K": [6, 378, 231, 99]}}, "conductivity_over_relaxation_time_1e18_per_ohm_m_s": {"300 K": [0.07, 0.67, 5.4, 43], "600 K": [0.06, 0.57, 5.2, 42], "900 K": [0.18, 0.54, 4.9, 40]}, "conductivity_over_relaxation_time_by_axis_1e18_per_ohm_m_s": {"best conducting": {"300 K": [0.12, 1.1, 7.3, 52], "600 K": [0.088, 0.83, 6.9, 51], "900 K": [0.23, 0.72, 6.3, 49]}, "second": {"300 K": [0.046, 0.47, 4.8, 41], "600 K": [0.049, 0.47, 4.7, 40], "900 K": [0.17, 0.48, 4.5, 38]}, "third": {"300 K": [0.044, 0.43, 4.1, 37], "600 K": [0.043, 0.41, 4.0, 36], "900 K": [0.15, 0.42, 3.9, 34]}}, "undoped_seebeck_coefficient_microvolt_per_K": {"300 K": -230, "600 K": -166, "900 K": -122}, "undoped_seebeck_coefficient_with_scattering_by_density_of_states_microvolt_per_K": {"300 K": -579, "600 K": -369, "900 K": -268}, "undoped_seebeck_coefficient_by_axis_microvolt_per_K": {"best conducting": {"300 K": -56, "600 K": -133, "900 K": -119}, "second": {"300 K": -393, "600 K": -166, "900 K": -93}, "third": {"300 K": -347, "600 K": -216, "900 K": -158}}, "undoped_conductivity_over_relaxation_time_1e18_per_ohm_m_s": {"300 K": 3.6e-05, "600 K": 0.018, "900 K": 0.19}, "undoped_conductivity_over_relaxation_time_by_axis_1e18_per_ohm_m_s": {"best conducting": {"300 K": 4.9e-05, "600 K": 0.023, "900 K": 0.24}, "second": {"300 K": 3.3e-05, "600 K": 0.017, "900 K": 0.18}, "third": {"300 K": 2.7e-05, "600 K": 0.014, "900 K": 0.16}}, "undoped_carriers_of_each_sign_per_cm3": {"300 K": 190000000000000.0, "600 K": 1e+17, "900 K": 1.2e+18}, "fermi_level_below_the_valence_band_top_eV": {"300 K": [-0.05, 0.02, 0.13, 0.43], "600 K": [-0.17, -0.05, 0.11, 0.41], "900 K": [-0.27, -0.14, 0.06, 0.39]}, "conductivity_mass_in_electron_masses": {"300 K": [0.41, 0.42, 0.52, 0.65], "600 K": [0.48, 0.49, 0.54, 0.67], "900 K": [0.54, 0.54, 0.57, 0.7]}, "seebeck_mass_in_electron_masses": {"300 K": [0.48, 0.5, 0.68, 1.0], "600 K": [0.62, 0.64, 0.75, 1.1], "900 K": [0.76, 0.76, 0.83, 1.1]}, "highest_power_factor_over_relaxation_time_1e10_W_per_m_K2_s": {"300 K": 4.8, "600 K": 17, "900 K": 37}, "doping_at_that_power_factor_per_cm3": {"300 K": 3e+20, "600 K": 1e+21, "900 K": 1e+21}, "seebeck_coefficient_at_that_power_factor_microvolt_per_K": {"300 K": 58, "600 K": 64, "900 K": 95}, "with_a_coefficient_of_at_least_100_microvolt_per_K": {"highest_power_factor_over_relaxation_time_1e10_W_per_m_K2_s": {"300 K": 4.2, "600 K": 17, "900 K": 36}, "doping_at_that_power_factor_per_cm3": {"300 K": 7e+19, "600 K": 4e+20, "900 K": 9e+20}, "seebeck_coefficient_at_that_power_factor_microvolt_per_K": {"300 K": 101, "600 K": 100, "900 K": 101}}, "gap_of_these_bands_eV": 0.52}, "ground_state": {"method": "r²SCAN+rVV10", "program": "dft", "energy_above_hull_meV_per_atom": 25, "magnetic_order": "none"}, "notes_on_the_results": {"notes": ["The bands are r²SCAN's, corrected by a fit to HSE06's own levels at 50 k-points. Near the edges the fit misses a point that is left out of it by about 7 meV, on average.", "The bands have a gap of 0.52 eV, against a gap of 0.02 eV in r²SCAN with spin–orbit coupling. HSE06 was made self-consistent on a thin k-mesh, which can widen a narrow gap by about 0.05 eV.", "Within 0.3 eV of their top, the valence bands have maxima at Γ (one valley) and at Γ (one valley, in one spin–orbit branch, 0.08 eV lower). Where the coupling parts the spins, a valley that is named for a point may lie beside it.", "The undoped crystal's own electrons and holes change the coefficient by 10 μV/K or more up to 10¹⁸ per cm³ at 600 K and up to 10¹⁹ at 900 K, and the second set's often at heavier doping and lower temperature too. Those values hang on the gap, and on giving electrons and holes the same relaxation time.", "The highest power factor is sought among the dopings of 10¹⁷ to 10²¹ per cm³ that give the coefficient the carriers' own sign, and leave the Fermi level within 0.5 eV of the gap. At 600 and 900 K it is still rising at one of those limits. At 300, 600 and 900 K its coefficient is under 100 μV/K in size, so the carriers' own conduction of heat would leave a poor thermoelectric."]}, "run_times": {"this_property": ["r²SCAN single point, 2 runs (8 atoms): 20 s (48 k-points) and 30 s (180 k-points) on 4 vCPUs.", "r²SCAN single point with band energies (8 atoms, 5×5×5 k-mesh, bands at 172 k-points): 20 s on 16 vCPUs (AMD EPYC).", "r²SCAN single point with band energies (8 atoms, 5×5×5 k-mesh, bands at 10 k-points): 22 s on 4 vCPUs (AMD EPYC).", "r²SCAN+SOC single point with band energies, 10 runs (8 atoms, 100 k-points): from 24 s (bands at 4 k-points) to 75 s (bands at 105 k-points) on 16 vCPUs (AMD EPYC), summing to 7.5 min.", "Gaussian-process model of a hybrid's correction to the bands, 4 runs: 2 to 3 s each on 4 vCPUs (AMD EPYC), summing to 9 s.", "HSE06+SOC single point with band energies, 3 runs (8 atoms, 16 k-points, light settings): from 4.2 min to 4.5 min (both of those: bands at 12 k-points) on 16 vCPUs, summing to 13 min.", "BoltzTraP2, band interpolation and Boltzmann transport (8 atoms, 8 bands, 416 irreducible k-points): 24 s on 4 vCPUs (AMD EPYC).", "BoltzTraP2, band interpolation and search for valleys (8 atoms, 8 bands, 416 irreducible k-points): 22 s on 4 vCPUs (AMD EPYC).", "Together these used 5.8 vCPU-hours."]}}